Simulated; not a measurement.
{"property": "core-level binding energies and their shifts (XPS)", "surface": "bare RuAl(110)", "species": "CF3 (trifluoromethyl radical), after a reaction on the surface. It is split into CF (bonded to the surface's Ru) and 2 × F (bonded to the surface's Al and Ru). Within the adsorbate 2 C–F bonds opened.", "structure_from": "r²SCAN+rVV10 in our DFT code relaxed it, after a search with a learned potential. That search was for the whole adsorbate and met this product on the way, so other products may lie lower, and the barrier to it wasn't calculated. In that functional it lies at -4.24 eV from the clean slab and the free adsorbate.", "series": ["Core levels of the products of the adsorption of CFx on bare RuAl(110), changing the number of F", "Core levels of the products of the adsorption of CF3 on bare silicides and aluminides, changing the compound"], "slab": "The slab was cut from the bulk crystal, with 4 atomic layers. The lowest 2 are held at the bulk's places. Here its cell has 32 Ru, 32 Al, C and 3 F in all, on 1.00 nm², which makes 1.00 of the added species per nm².", "definition": "A binding energy is the energy that takes one electron out of that atom's core shell, with the other electrons relaxed and the nuclei held, as in the main line of an X-ray photoelectron spectrum (XPS). It counts from the Fermi level. For a shift from a gas, the clean face's work function is added. A shift is this line less the other, so that a positive one is a higher binding energy. Its initial-state part is the change in the depth of the shell's Kohn–Sham level without a hole, and its final-state part is the rest, which is negative where the hole is better screened. Satellites, multiplets and vibrations are left out.", "method": "Plane-wave PAW DFT in VASP 6.6.1, in r²SCAN, RPBE and PBEsol, all on that one structure, with a cutoff of 450 eV, real-space projectors, Gaussian smearing of 0.15 eV, a Γ-centred 3×3 mesh, and the Coulomb kernel cut off across the vacuum. The PAW files are Ru, Al_GW, C and F. Each energy is the difference of two self-consistent total energies, with and without the hole (ΔSCF). The hole is spherical and has no spin, and the rest of the core is frozen. The runs have no spin. The electron goes to the Fermi level. Our own classical correction, for a charge and its mirror image with the calculated dipole, takes out the repulsion of the hole's periodic images. Charges are Bader's, from critic2, and count the hole's own. They're only a rough guide to a shift, since a hole makes its atom's basin swell, and the border between two atoms of one element moves easily. So a species' gain of Bader electrons overstates what the hole draws from the slab, most of all where its atom is bonded to the surface. A bond here is a distance within about 0.4 Å of the sum of two covalent radii.", "scale": "The calculation gives only differences, so each functional is made to match one measured line of each element, which no shift depends on: F 1s at 694.31 eV in HF gas (as given by Beach, 1985); C 1s at 290.84 eV in CH4 gas (as given by Wang and Chong, 2025); Ru 3d5/2 at 280 eV from the Fermi level in ruthenium (as given by the X-Ray Data Booklet); Al 2p3/2 at 72.7 eV from the Fermi level in aluminium (as given by Preobrajenski et al., 2021).", "known_errors": "Our lab check was on faces of metals, clean and with atoms or small molecules. r²SCAN missed 19 measured shifts of the substrate's own top atoms by 0.07 eV on average, or 20% of their mean size (RPBE by 0.06 eV and PBEsol by 0.06 eV), and by 0.1 at most, and had the right sign in 15 of the 15 of 0.2 eV or more. It missed 34 binding energies by 0.20 eV on average, or 0.05% (RPBE by 0.26 eV and PBEsol by 0.27 eV), and by 0.7 at most. In a change of those from one species or surface to another it missed by 0.29 eV, or 23% of the changes' mean size. That met our own marks. It had no case like this one, with such a species on this sort of substrate, so these values' errors may be larger. The scale of Ru and Al is set in a metallic crystal, and carries over to other materials less well. On such scales r²SCAN's binding energies of gases were off from measurements by -0.1 to +0.1 eV for Sn, -1.2 to -0.3 eV for Ti, -1.1 to -0.3 eV for Cr, +0.3 to +0.4 eV for Fe and +0.2 to +0.9 eV for Co (at most 0.3%), and no other element was tested. A distance between such a line and another element's has that error too, and shifts between like compounds should be surer. On the molecules by which we chose the PAW files, r²SCAN's shifts differed on average from those of all-electron PySCF, whose whole core relaxes, by 0.03 eV for F (3%; 8 molecules; 0.01 eV in the final-state part alone), 0.05 eV for C (1%; 10 molecules; 0.03 eV in the final-state part alone), 0.34 eV for Ru (5%; 3 molecules; 0.07 eV in the final-state part alone) and 0.15 eV for Al (6%; 6 molecules; 0.09 eV in the final-state part alone). In tests on Al, Cu or Ru, a line moved by 0.02 eV on average and 0.07 at most with the holes twice as far apart, at the same coverage (6 holes, in PBEsol); by 0.01 eV on average and 0.02 at most with a finer k-mesh (6 holes, in PBEsol); by 0.04 eV on average and 0.14 at most with a cutoff of 600 eV and exact projectors (6 holes, in r²SCAN). At the top of a tall species the holes' distance moved one by 0.11 eV. No thicker slab of a metal was tested. No shift of a surface species from a free molecule was checked against measurements, and such a one also has the error of the face's vacuum level. The lines are for this coverage, and include the field of the species in the other cells. In three PBEsol tests outside metals, a quarter of the coverage moved a line by 0.14 to 0.37 eV, or 14 to 27% of the species' change to the vacuum level. A line also depends on its structure: bonds 0.02 Å shorter moved one molecule's Hf 4f by 0.22 eV.", "substrate": {"about": "Its own lines are of a hole in a supercell of 128 atoms of the bulk crystal, at the slab's calculated lattice. The scales' crystals have lattices of their own, so even a pure metal's line can differ a little from the one that sets its scale.", "binding_energy_eV": {"Ru 3d5/2": {"r²SCAN": 278.67, "RPBE": 278.71, "PBEsol": 278.68}, "Al 2p3/2": {"r²SCAN": 71.62, "RPBE": 71.71, "PBEsol": 71.67}}, "clean_face's_work_function_eV": {"r²SCAN": 4.75, "RPBE": 4.58, "PBEsol": 4.8}, "work_function_with_the_species_in_r²SCAN_eV": 4.77}, "lines": [{"line": "F 1s", "atom": "F1", "which_is": "F, bonded to Al and Ru of the surface", "atoms_like_it_with_itself": 2, "bond_lengths_ang": {"surface Al": [1.77], "surface Ru": [2.38]}, "height_over_the_clean_face's_outermost_heavy_atom_ang": 1.4, "binding_energy_eV": {"r²SCAN": 684.3, "RPBE": 684.22, "PBEsol": 684.33}, "shifts": [{"from": "free HF's F bonded to H", "eV": {"r²SCAN": -5.27, "RPBE": -5.51, "PBEsol": -5.18}, "initial-state_part_in_r²SCAN_eV": 0.08, "final-state_part_in_r²SCAN_eV": -5.35}], "in_r²SCAN": {"bader_charge_without_and_with_the_hole_e": [-0.84, -0.11], "species'_gain_of_bader_electrons_with_the_hole": 0.35, "correction_for_the_hole's_images_already_included_eV": -0.01}}, {"line": "C 1s", "atom": "C2", "which_is": "C in CF, bonded to F, and to Ru of the surface", "atoms_like_it_with_itself": 1, "bond_lengths_ang": {"F": [1.27], "surface Ru": [1.73]}, "height_over_the_clean_face's_outermost_heavy_atom_ang": 1.9, "binding_energy_eV": {"r²SCAN": 285.91, "RPBE": 285.83, "PBEsol": 286.06}, "shifts": [{"from": "free CH4's C bonded to 4 H", "eV": {"r²SCAN": -0.18, "RPBE": -0.43, "PBEsol": 0.02}, "initial-state_part_in_r²SCAN_eV": 5.01, "final-state_part_in_r²SCAN_eV": -5.19}], "in_r²SCAN": {"bader_charge_without_and_with_the_hole_e": [0.45, -0.08], "species'_gain_of_bader_electrons_with_the_hole": 1.22, "correction_for_the_hole's_images_already_included_eV": 0.0}}, {"line": "F 1s", "atom": "F3", "which_is": "F in CF, bonded to C", "atoms_like_it_with_itself": 1, "bond_lengths_ang": {"C": [1.27]}, "height_over_the_clean_face's_outermost_heavy_atom_ang": 3.2, "binding_energy_eV": {"r²SCAN": 687.75, "RPBE": 687.74, "PBEsol": 687.82}, "shifts": [{"from": "free HF's F bonded to H", "eV": {"r²SCAN": -1.81, "RPBE": -1.99, "PBEsol": -1.69}, "initial-state_part_in_r²SCAN_eV": 3.13, "final-state_part_in_r²SCAN_eV": -4.94}], "in_r²SCAN": {"bader_charge_without_and_with_the_hole_e": [-0.66, 0.01], "species'_gain_of_bader_electrons_with_the_hole": 0.89, "correction_for_the_hole's_images_already_included_eV": -0.05}}, {"line": "Ru 3d5/2", "atom": "Ru4", "which_is": "surface Ru bonded to 6 Al and 4 Ru, and to 2 F of the species", "atoms_like_it_with_itself": 1, "bond_lengths_ang": {"Al": [2.51, 2.51, 2.61, 2.62, 2.81, 2.82], "Ru": [2.9, 2.95, 2.99, 3.01], "species F": [2.38, 2.4]}, "height_over_the_clean_face's_outermost_heavy_atom_ang": 0.1, "binding_energy_eV": {"r²SCAN": 278.55, "RPBE": 278.58, "PBEsol": 278.6}, "shifts": [{"from": "the substrate's own line", "eV": {"r²SCAN": -0.11, "RPBE": -0.13, "PBEsol": -0.09}, "initial-state_part_in_r²SCAN_eV": 0.15, "final-state_part_in_r²SCAN_eV": -0.26}], "in_r²SCAN": {"bader_charge_without_and_with_the_hole_e": [-1.21, -1.11], "correction_for_the_hole's_images_already_included_eV": 0.0}}, {"line": "Al 2p3/2", "atom": "Al5", "which_is": "surface Al bonded to 6 Ru and 2 Al, and to F of the species", "atoms_like_it_with_itself": 2, "bond_lengths_ang": {"Ru": [2.5, 2.54, 2.55, 2.57, 2.75, 2.81], "Al": [2.87, 2.94], "species F": [1.77]}, "height_over_the_clean_face's_outermost_heavy_atom_ang": 0.0, "binding_energy_eV": {"r²SCAN": 72.48, "RPBE": 72.53, "PBEsol": 72.48}, "shifts": [{"from": "the substrate's own line", "eV": {"r²SCAN": 0.86, "RPBE": 0.82, "PBEsol": 0.81}, "initial-state_part_in_r²SCAN_eV": 0.78, "final-state_part_in_r²SCAN_eV": 0.08}], "in_r²SCAN": {"bader_charge_without_and_with_the_hole_e": [2.04, 0.89], "correction_for_the_hole's_images_already_included_eV": 0.0}}, {"line": "Ru 3d5/2", "atom": "Ru6", "which_is": "surface Ru bonded to 6 Al and 4 Ru, and to C of the species", "atoms_like_it_with_itself": 1, "bond_lengths_ang": {"Al": [2.54, 2.54, 2.57, 2.57, 2.77, 2.77], "Ru": [3.03, 3.04, 3.05, 3.15], "species C": [1.73]}, "height_over_the_clean_face's_outermost_heavy_atom_ang": 0.2, "binding_energy_eV": {"r²SCAN": 279.93, "RPBE": 279.88, "PBEsol": 279.81}, "shifts": [{"from": "the substrate's own line", "eV": {"r²SCAN": 1.26, "RPBE": 1.17, "PBEsol": 1.12}, "initial-state_part_in_r²SCAN_eV": 0.99, "final-state_part_in_r²SCAN_eV": 0.27}], "in_r²SCAN": {"bader_charge_without_and_with_the_hole_e": [-1.33, -1.36], "correction_for_the_hole's_images_already_included_eV": 0.0}}], "agreement_of_the_functionals": {"shifts_whose_sign_they_agree_on": 4, "shifts_whose_sign_they_disagree_on": 0, "other_shifts_within_0.1_eV_of_zero_in_one_or_more": 2, "their_mean_span": "0.22 eV, or 14% of the shifts' mean size"}, "clean_face's_top_atoms'_binding_energies_in_r²SCAN_eV": ["Ru bonded to 6 Al and 4 Ru, 0.0 Å deep: 278.53", "Al bonded to 6 Ru and 4 Al, 0.0 Å deep: 71.71", "Al bonded to 8 Ru and 6 Al, 2.1 Å deep: 71.68", "Ru bonded to 8 Al and 6 Ru, 2.1 Å deep: 278.81"], "structure": {"about": "In Å, with z along the outward normal. The atoms with lines are numbered, and the rest of the species and the slab's nearest atoms follow.", "cell_ang": [[11.907, 0.0, 0.0], [-5.954, 8.42, 0.0], [0.0, 0.0, 20.0]], "atoms": ["F1 0.00 0.00 0.00", "C2 -1.43 -2.78 0.47", "F3 -1.42 -2.51 1.71", "Ru4 -1.40 1.34 -1.38", "Al5 0.09 -1.05 -1.42", "Ru6 -1.43 -3.08 -1.22", "F -2.87 0.02 -0.01", "Al -2.93 -1.04 -1.43", "Ru -4.36 1.31 -1.46", "Ru 1.49 1.32 -1.47", "Ru 1.61 -3.03 -1.48", "Al -2.85 3.38 -1.51", "Al 0.01 3.40 -1.50", "Ru -1.42 -0.85 -3.46", "Ru 1.54 -0.85 -3.53", "Al 0.10 -5.12 -1.47", "Al -2.94 -5.14 -1.46", "Al 0.05 1.27 -3.55", "Al -2.89 1.27 -3.54", "Al -2.92 -2.96 -3.56", "Al 0.07 -2.96 -3.56", "Al 3.02 -0.82 -1.47", "Ru -1.42 3.37 -3.57", "Ru -4.44 -3.03 -1.48", "Ru -1.42 -5.06 -3.53", "Al -5.87 -0.85 -1.47"]}, "run_times": ["the ground state of a slab in VASP, in PBEsol and then RPBE and then r²SCAN (68 atoms): 1,012 s on 16 vCPUs (AMD EPYC).", "a core hole of a slab in VASP, in PBEsol and then RPBE and then r²SCAN, 6 runs (68 atoms): 554 to 2,621 s each on 16 vCPUs (AMD EPYC)."]}